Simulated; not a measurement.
{"formula": "V2TeSe3", "space_group": "Pm", "property": "orbital make-up of the electronic states", "method": {"name": "r²SCAN+rVV10, with Löwdin's projections of the states", "program": "our DFT code", "known_error": "In our tests on 61 crystals, our DFT code and VASP agreed within 0.05 eV on a centre and 1 point on a share nine times in ten, but another choice of orbitals often changes a share by 10 to 60% of itself, and typically moves a centre by 0.1 eV, or by 0.3 for an early metal's d and 0.7 for a metal's p."}, "notes": ["Our DFT code projects the states on free atoms' orbitals, made orthogonal by Löwdin's method, and our own script averages over energy, so counts and shares are approximate.", "A shell's centre is the mean energy of the middle 80% of its filled states, over all its element's atoms, and its marks are the means around their 10% and 90% points. Its count includes its share of the bonds, so a formally empty shell has one too.", "Energies are from the Fermi level, and states are counted down to −17 eV. A shell may have gaps between its marks, so its centre is a mean and needn't be a level. Weight in a distant band can pull a mark far out, and the centre too.", "Densities of states are of both spins, and are converged to about 5%, except beside narrow peaks and in dips. Those at the Fermi level are averaged over about 0.1 eV, so beside a steep edge they take in its tail.", "The rest of the states lies in shells that aren't named, such as most elements' outer s, or in no orbital, as between the atoms. Most metals' empty p shells aren't projected on, so their neighbours' counts and shares take in part of that weight.", "These states are calculated without spin–orbit coupling, which would split Se 4p and Te 5p.", "The remaining notes are on the crystal's structure and ground state.", "Without a U, r²SCAN+rVV10 can turn an insulating sulfide or selenide with moments into a metal, as r²SCAN did GaV₄S₈ in our tests, though most such metals had no gap in HSE06 either.", "r²SCAN+rVV10 can give a metal moments that are too large, or that the real one lacks, and can choose the wrong order."], "caution": "The crystal's structure or ground state is in some doubt; see the notes after the results.", "structure": {"cell": {"a": 6.281, "b": 3.393, "c": 6.144, "beta": 89.83}, "sites": [["V", "1a", 0, 0, 0], ["V", "1b", 0.4256, 0.5, 0.0067], ["Te", "1a", 0.6451, 0, 0.7304], ["Se", "1a", 0.2946, 0, 0.2625], ["Se", "1b", 0.1368, 0.5, 0.7395], ["Se", "1b", 0.7861, 0.5, 0.2044]], "relaxed_in": "r²SCAN+rVV10", "starting_structure": "a calculated one from the Open Quantum Materials Database"}, "values": {"filled_shells": {"V 3d": {"electrons_per_atom": 3.8, "centre_eV": -2.15, "lower_mark_eV": -5.2, "upper_mark_eV": -0.5}, "Te 5s": {"electrons_per_atom": 1.9, "centre_eV": -11.09, "lower_mark_eV": -11.8, "upper_mark_eV": -7.7}, "Te 5p": {"electrons_per_atom": 4.2, "centre_eV": -2.67, "lower_mark_eV": -5.0, "upper_mark_eV": -0.8}, "Se 4p": {"electrons_per_atom": 4.4, "centre_eV": -3.22, "lower_mark_eV": -5.0, "upper_mark_eV": -1.3}}, "states_at_the_fermi_level_per_eV_per_atom": 0.4, "mean_states_per_eV_per_atom_in_ranges_from_the_fermi_level": {"−1.5 to 0 eV": 0.65, "−0.3 to 0 eV": 0.39, "0 to 0.3 eV": 0.43, "0 to 1.5 eV": 0.66}, "shares_at_the_fermi_level_percent": {"V 3d": 63, "Se 4p": 22, "Te 5p": 13, "the rest": 2}, "states_at_the_fermi_level_per_eV_per_atom_of_its_element": {"V 3d": 0.76, "Te 5s": 0.009, "Te 5p": 0.3, "Se 4p": 0.18}}, "ground_state": {"method": "r²SCAN+rVV10", "program": "our DFT code", "energy_above_hull_meV_per_atom": 74, "magnetic_order": "ferromagnetic", "kind_of_order_is_decided_in_this_method": false}, "notes_on_the_results": {"notes": ["Within 1.5 eV of the Fermi level the density of states, per eV and atom and averaged over about 0.1 eV, is highest (0.99) at +1.10 eV. It stays above half of that from +0.73 to +1.48 eV. Within 1.5 eV of the Fermi level it is lowest (0.33) at +0.65 eV.", "The remaining notes are on the crystal's structure and ground state.", "The magnetic order is undecided, since the lowest states are too close to rank with confidence."]}, "run_times": {"this_property": ["Our DFT code, r²SCAN+rVV10 single point with density of states (6 atoms, 396 k-points, 2,299-point k-mesh for the density of states, spin-polarised): 1.8 min on 16 vCPUs (AMD EPYC)."]}}